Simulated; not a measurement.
{"property": "capture of carriers at a defect's level", "host": "Hf₀.₅Zr₀.₅O₂ in hafnia's polar orthorhombic form, with Hf and Zr in alternate (001) planes", "formula": "HfZrO4", "space_group": "Pc", "defect": "La on a site of Hf next to La on a site of Hf", "symbol": "La_Hf–La_Hf", "level": "(0/-1)", "method": "Every value is calculated by DFT, and not measured, in our plane-wave PAW DFT code. Each is under its method's name: the screened hybrid HSE06; DD-r²SCAN, which is r²SCAN with a share of 1/ε∞ = 0.205 of unscreened exact exchange; the middle-range hybrid HISS; or plain r²SCAN, whose gap is too narrow. The cell has 144 sites, on r²SCAN's lattice, with one mean-value k-point and smooth cutoffs centred on 510 eV (HSE06 and HISS) and 540 eV (DD-r²SCAN and r²SCAN). Each charge's start came from a search of many sites, shapes and spins in r²SCAN and HSE06, on an earlier build. HSE06 relaxed those starts. To find two states that a downhill path joins, one charge's structure is then given the other charge and relaxed. Each method relaxed both states at those spins, and followed each along the line through the minima, with closed shells kept unpolarised. Lower electronic states were searched for at both minima's structures, and not at the other points. The points take a looser SCF tolerance than the default, which moved a test's energy by under 0.2 meV. Where the carrier leaves its orbital on the defect, the difference of the two curves is extended as a straight line. Levels have Kumagai and Oba's correction (Phys. Rev. B 89, 195205), and count from that method's own band edges. The ions beyond the cell are added, as a second vibration that a point charge displaces, to the relaxation energies, Huang–Rhys factors, light, barriers and cross-sections. Cross-sections follow Alkauskas, Yan and Van de Walle (Phys. Rev. B 90, 075202), on each method's anharmonic curves. All take HSE06's electron–phonon coupling with the bands within 26 meV of the edge, uncorrected for the cell's charge, and a point charge's Sommerfeld factor at HSE06's harmonic mean mass. That analysis is by our own code. There is no spin–orbit coupling, dispersion term, vibrational entropy or narrowing of the gap by vibrations.", "lab_check": {"result": "This kind missed most of the marks that were set before it was compared with measurements. Only its levels passed. The figures are HSE06's, mostly for Si, Ge and GaN, and no gate oxide or silicon nitride was checked.", "levels": "Passed in HSE06 and DD-r²SCAN, and missed in the other two. 55 of 57 were found, and missed by 0.13 eV on average (10% of the gap), and by up to 0.67. DD-r²SCAN's missed by 0.13, HISS's by 0.18 and r²SCAN's by 0.28. Differences within a host missed by 0.14 eV, which is 90% of their mean size, though those over 0.2 eV had the right sign in 93% of pairs. The only three in oxides (Ga₂O₃ and ZnO) were all about 0.4 eV too shallow (34 to 71% of their depth). HSE06's gaps of GaN and AlN are 8% too narrow, and the other hybrids' 5 to 16% too wide. Oxides' gaps may be further off.", "relaxation_energies": "Missed. 20 were too large by 0.17 eV on average (53% of the measured mean), as an offset and not a factor, and the other hybrids' were larger still. In GaN about 0.07 eV of that comes from how the measured ones are defined. Changes within a host were good to 28%, and those over 0.1 eV had the right sign in 96% of pairs. Ten phonon energies were 37% too low, largely as they leave out the ions beyond the cell.", "light": "Missed. All 16 energies were too low, by 0.45 eV on average (17%; DD-r²SCAN's missed by 12% and HISS's by 11%) and by up to 1.3 in ZnO, though changes over 0.2 eV within a host all had the right sign. Ten widths in GaN were within 11% on average, but their order was unreliable.", "cross_sections": "Missed badly. 30 of 44 got a value. The 16 that release under three times their relaxation energy were off by a median factor of 10, and by up to 10⁵. The other 14 were off by a median factor of about 6,000, and by up to 10¹⁰ or more, nearly all too low, as were all 7 at attractive centres.", "barriers": "Missed. The cross-sections' own had a value for only 11, which missed by 0.02 eV on average, or as much as their size. Of the 16 classical barriers on the curves, 8 were under 0.1 eV, and the rest were 0.12 to 2.3 eV. So a high barrier or a small cross-section here doesn't show that the real capture is slow."}, "known_error": "A random sample, of 69 levels of 25 defects, was repeated in HSE06 in a cell about twice as large, at one k-point. In gaps over 2 eV the levels moved by 0.3% of the gap on average, the relaxation energies by 1.5% of their mean and the barriers by 5% of theirs. In narrower gaps those were 1.3%, 7% and 27%, the last mostly in a few cases. Cross-sections typically moved under twofold, but at worst by over 10⁵ (in Ge). By the later, fuller set of those repeats, about one in nine distances between the minima, and one in seven Huang–Rhys factors, moved by 10% or more. Searching 26 crossings in all coordinates changed their barriers by about 20% of their mean, and lowered 5 by over 0.1 eV. In a small cell, VASP's HSE06 repeated 172 sums of the two relaxation energies to 0.3% of their mean in the wider gaps, and to 0.5% in the narrower. In one more it ended in another electronic state, and was 55% higher. A barrier that rests on an extended curve is rough. Searching 61 defects again, with three times the random moves, found a lower state at 7 of their 183 stable charges (4%).", "definitions": "Q is the mass-weighted distance along the straight line from the higher charge's minimum (x = 0) to the lower's (x = 1). A charge's relaxation energy is its energy at the other's structure above its own minimum. Its phonon energy is from the cell's curvature along Q about that minimum, and its Huang–Rhys factor counts the phonons in its relaxation. A barrier on the curves is the least classical energy at which the two states meet, with the carrier at its band's edge. Tunnelling or a crossing off the line can make a real activation energy far lower, and a repulsive centre's field adds to it. Marcus's is (released − λ)²/4λ, for the mean relaxation energy λ, where the two are within twofold. A capture is inverted if it releases more than the final charge's relaxation energy. Light's energies are vertical ones, between the level and that band's edge. They're given where they lie in the gap and both charges keep the carrier on the defect, and don't show that it glows. A width is at half height, for a Gaussian. It takes one vibration along the line for all those in the cell, and so is narrower than they would give wherever soft and stiff ones both take part. A cross-section is for direct capture by many phonons alone, into one final structure, and is the coefficient over √(3kT/m), with the density-of-states mass. It leaves out capture through excited or hydrogen-like states, other vibrations, Auger capture and light, so a real one can be far larger. The carrier is taken to be in its band, though many oxides trap holes by themselves. A host's atom between the sites, with an empty site beside it, has sometimes just swung aside by about 1 Å, with its bonds whole. A small v is a vacancy.", "notes_with_values_in_HSE06_unless_they_name_another_method": ["In this host HSE06 traps a hole with no defect, about 0.35 eV from its band's edge. So a defect binds one only by as much as its level is deeper than that.", "Some of these results are doubtful; see the notes after them."], "band_gap_eV": {"HSE06": 5.62, "DD-r²SCAN": 6.33, "HISS": 6.49, "r²SCAN": 4.47}, "level_above_valence_band_eV": {"HSE06": 1.29, "DD-r²SCAN": 1.49, "HISS": 1.89, "r²SCAN": 0.26}, "distance_between_the_minima_u½Å": {"HSE06": 6.62, "DD-r²SCAN": 6.24, "HISS": 6.6, "r²SCAN": 4.71}, "longest_move_of_an_atom_Å": {"HSE06": 0.42, "DD-r²SCAN": 0.39, "HISS": 0.42, "r²SCAN": 0.38}, "part_of_each_relaxation_energy_from_ions_beyond_the_cell_eV": 0.29, "states": [{"charge": 0, "net_spin_μB": 0, "structure_in_HSE06": "One La lies on a 7-fold site of Hf, with 8 O at 2.24 to 2.95 Å. One La lies 0.32 Å from a 7-fold site of Hf, with 8 O at 2.31 to 2.77 Å. Those two atoms are 3.77 Å apart. Of the host's other atoms, these have drawn together: O–O from 2.54 to 1.45 Å and Hf–O from 3.28 to 2.35 Å.", "relaxation_energy_eV": {"HSE06": 1.99, "DD-r²SCAN": 2.04, "HISS": 2.68, "r²SCAN": 0.82}, "phonon_energy_meV": {"HSE06": 34, "DD-r²SCAN": 36, "HISS": 36, "r²SCAN": 45}, "Huang_Rhys_factor": {"HSE06": 53.0, "DD-r²SCAN": 53.0, "HISS": 69.0, "r²SCAN": 15.0}}, {"charge": -1, "net_spin_μB": 1, "structure_in_HSE06": "One La lies on a 7-fold site of Hf, with 8 O at 2.24 to 2.99 Å. One La lies on a 7-fold site of Hf, with 8 O at 2.30 to 2.89 Å. Those two atoms are 3.72 Å apart.", "relaxation_is_a_rough_one_from_an_extended_curve_in": "HSE06, DD-r²SCAN, HISS and r²SCAN", "relaxation_energy_eV": {"HSE06": 4.28, "DD-r²SCAN": 4.31, "HISS": 4.71, "r²SCAN": 3.59}, "phonon_energy_meV": {"HSE06": 24, "DD-r²SCAN": 25, "HISS": 26, "r²SCAN": 24}, "Huang_Rhys_factor": {"HSE06": 170.0, "DD-r²SCAN": 160.0, "HISS": 180.0, "r²SCAN": 140.0}}], "electron_capture": {"reaction": "La_Hf–La_Hf(0) + e⁻ → La_Hf–La_Hf(-1)", "centre": "neutral", "energy_released_eV": {"HSE06": 4.33, "DD-r²SCAN": 4.84, "HISS": 4.61, "r²SCAN": 4.2}, "barrier_rests_on_an_extended_curve_in": "HSE06, DD-r²SCAN, HISS and r²SCAN", "barrier_on_the_curves_eV": {"HSE06": "0.0 to 0.1, by where the extension begins", "DD-r²SCAN": "0.0 to 0.3, by where the extension begins", "HISS": 0.0, "r²SCAN": "0.0 to 1.2, by where the extension begins"}, "Marcus's_barrier_eV": {"HISS": 0.06}, "no_cross_section": "No usable electron–phonon coupling was obtained."}, "hole_capture": {"reaction": "La_Hf–La_Hf(-1) + h⁺ → La_Hf–La_Hf(0)", "centre": "attractive", "energy_released_eV": {"HSE06": 1.29, "DD-r²SCAN": 1.49, "HISS": 1.89, "r²SCAN": 0.26}, "Marcus's_barrier_eV": {"HISS": 0.22}, "no_cross_section": "No usable electron–phonon coupling was obtained."}, "agreement_between_methods": {"the_level_lies": {"in the gap's lower half": "HSE06, DD-r²SCAN, HISS and r²SCAN"}, "the_electron's_capture_is": {"inverted": "HSE06, DD-r²SCAN and r²SCAN", "not inverted": "HISS"}, "the_hole's_capture_is": {"not inverted": "HSE06, DD-r²SCAN, HISS and r²SCAN"}, "range_of_λ_among_the_hybrids_as_percent_of_its_mean": 17}, "atoms_in_HSE06": {"orbital_that_takes_the_carrier": "By Löwdin's projections at x = 0.5 and one k-point, which can make like atoms differ, it has 41% on O13 (mostly p) and 40% on O12 (mostly p), and 6% on the half of the atoms that is furthest from the defect.", "bonds_and_near_distances_that_change_most_Å_from_0_to_-1": ["Hf1–O14 2.353 → 3.128", "O12–O13 1.447 → 2.065", "Hf1–O13 2.530 → 2.198", "O12–La2 2.583 → 2.295", "Zr1–O13 2.417 → 2.199", "O12–Hf2 2.955 → 3.119"], "columns": "atom | place at x = 0, in Å from the defect's middle | move to x = 1, in Å | moments at x = 0 and 1, in μB | Bader charges likewise", "nearest_atoms": ["La1 | 1.34 -1.32 0.02 | 0.01 -0.01 -0.01 | 0.00 0.00 | 2.19 2.19", "La2 | -1.34 1.32 -0.02 | 0.02 -0.07 0.02 | 0.00 0.05 | 2.20 2.19", "O1 | 0.50 -3.18 -0.92 | 0.01 -0.03 0.03 | 0.00 0.00 | -1.35 -1.36", "O2 | -0.05 -0.12 1.41 | 0.03 -0.04 0.03 | 0.00 0.02 | -1.35 -1.35", "O3 | -2.69 -0.03 1.29 | -0.01 -0.01 0.03 | 0.00 0.00 | -1.36 -1.37", "O4 | 0.66 2.21 -0.87 | 0.03 -0.03 0.01 | 0.00 0.00 | -1.37 -1.36", "O5 | -0.51 2.26 2.00 | -0.03 -0.04 0.04 | 0.00 0.00 | -1.33 -1.34", "O6 | -0.18 -0.20 -1.44 | 0.01 -0.03 -0.01 | 0.00 0.00 | -1.37 -1.37", "O7 | 3.31 -2.35 -0.88 | 0.01 -0.01 0.01 | 0.00 0.00 | -1.36 -1.36", "O8 | 2.07 -2.31 2.09 | 0.00 -0.02 -0.01 | 0.00 0.00 | -1.35 -1.35", "O9 | 2.79 0.15 1.32 | 0.00 -0.01 0.00 | 0.00 0.00 | -1.37 -1.37", "O10 | 2.65 0.21 -1.37 | 0.00 0.00 0.00 | 0.00 0.00 | -1.38 -1.39", "O11 | -2.88 -0.02 -1.40 | -0.01 -0.01 0.02 | 0.00 0.00 | -1.37 -1.37", "O12 | -2.34 3.56 -0.84 | 0.25 -0.31 0.02 | 0.00 0.47 | -0.76 -1.06", "Hf1 | -4.18 3.60 0.26 | 0.26 0.21 -0.25 | 0.00 0.00 | 2.75 2.77", "O13 | -2.62 4.92 -1.23 | -0.12 0.23 -0.04 | 0.00 0.39 | -0.76 -1.13", "O14 | -5.68 2.31 1.52 | -0.19 -0.21 0.22 | 0.00 0.00 | -1.41 -1.38", "Hf2 | -1.11 6.11 0.01 | -0.02 0.00 -0.04 | 0.00 0.00 | 2.77 2.78", "Zr1 | -4.19 6.16 -2.59 | 0.03 0.00 -0.02 | 0.00 0.02 | 2.72 2.73"]}, "curves_in_HSE06": {"columns": "x | Q in u½Å | the cell's energy in eV above its own minimum, of La_Hf–La_Hf(0) | of La_Hf–La_Hf(-1). Brackets mark a point that the curve leaves out, as one charge's electrons are changing their state there or before it, and a dash one that wasn't obtained.", "points": ["-0.50 | -3.33 | 2.656 | –", "-0.40 | -2.62 | 1.446 | –", "-0.28 | -1.85 | 0.630 | –", "-0.19 | -1.24 | 0.256 | (4.636)", "0.00 | 0.00 | 0.000 | (3.993)", "0.25 | 1.66 | 0.283 | 2.168", "0.50 | 3.31 | 0.863 | 0.886", "0.75 | 4.97 | 1.401 | 0.205", "1.00 | 6.62 | 1.701 | 0.000", "1.20 | 7.97 | 1.834 | 0.119", "1.46 | 9.67 | (2.079) | 0.566", "1.75 | 11.58 | (2.746) | 1.392", "2.03 | 13.43 | – | 2.757"]}, "host_crystal": {"primitive_cell_Å": ["0.0000 5.0511 0.0000", "-0.0077 0.0000 5.0781", "5.2654 0.0000 -0.0080"], "supercell_matrix": [[-2, 1, -1], [1, -2, -1], [-1, -2, 1]], "nearest_image_Å": 12.5, "means_over_directions_in_r²SCAN": {"optical_permittivity": 4.88, "static_permittivity": 23.6, "mean_longitudinal_optical_phonon_meV": 83}, "masses_of_one_band_and_valley_in_HSE06": {"electron": {"density_of_states": 1.8, "harmonic_mean": 1.8}, "hole": {"density_of_states": 2.5, "harmonic_mean": 1.7}}}, "notes_on_the_results": {"notes_with_values_in_HSE06_unless_they_name_another_method": ["This La_Hf–La_Hf(0) lies 0.08 eV above the lowest that was found at that charge, and so is metastable. The level between the two charges' lowest states is at 1.37 eV from the valence band's edge.", "At the other charge's structure La_Hf–La_Hf(0) has a lower electronic state than the one whose values are given: by 0.52 eV in HSE06 (net spin 2 μB), 0.62 eV in DD-r²SCAN (net spin 0 μB), 0.73 eV in HISS (net spin 0 μB) and 0.27 eV in r²SCAN (net spin 2 μB).", "La_Hf–La_Hf(-1) is never the lowest charge (a negative U), by at least 0.23 eV: 0 and -2 are equal at 1.14 eV from the valence band's edge.", "In the search for starts this pair at -1 lay above its separated parts at every Fermi level, so there it isn't bound, and would last only while they can't move."]}, "run_times": ["HSE06 relaxation and search for lower electronic states in our DFT code, 4 runs (144 atoms): 29 to 43 s each on one H100.", "HSE06 in our DFT code: both charges' relaxations, the points of both curves, and the searches for lower electronic states (144 atoms): 248 s on one H100.", "HSE06 relaxation of the perfect supercell, and band edges in the primitive cell, in our DFT code (144 atoms): 24 s on one H200.", "DD-r²SCAN in our DFT code: both charges' relaxations, the points of both curves, and the searches for lower electronic states (144 atoms): 289 s on one H100.", "DD-r²SCAN relaxation of the perfect supercell, and band edges in the primitive cell, in our DFT code (144 atoms): 24 s on one H200.", "HISS in our DFT code: both charges' relaxations, the points of both curves, and the searches for lower electronic states (144 atoms): 306 s on one H100.", "HISS relaxation of the perfect supercell, and band edges in the primitive cell, in our DFT code (144 atoms): 34 s on one H200.", "r²SCAN in our DFT code: both charges' relaxations, the points of both curves, and the searches for lower electronic states (144 atoms): 1,099 s on 32 vCPUs (AMD EPYC 9755).", "r²SCAN relaxation of the perfect supercell, and band edges in the primitive cell, in our DFT code (144 atoms): 17 s on 32 vCPUs (AMD EPYC)."]}